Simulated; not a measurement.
{"material": "amorphous Hf₅₄Ti₄₆ oxide", "family": "amorphous high-κ oxides", "design": {"base": "Ti", "second": "Hf", "second_percent": 54, "third": null, "third_percent": 0, "fourth": null, "fourth_percent": 0, "nitrogen": 0}, "nominal_atomic_percent": {"Hf": 18.0, "O": 66.67, "Ti": 15.33}, "method": "One cell of this glass, which learned potentials quenched from the melt and DFT then relaxed. One cell's values scatter about the glass's. Springs kept the hot anions from pairing. So fast a quench leaves more disorder than a real glass has, and the composition may really crystallise or unmix. VASP then calculated the cells in r²SCAN+rVV10 at one k-point, without spin. A cell counts as relaxed if no force is over 0.15 eV/Å. A learned potential proposes how the ions follow a strain or a field, and directions in which it slides are pinned. That can leave one cell's modulus a fifth too high. The moduli are Voigt's averages, an upper bound. Neighbours are counted within 1.32 times the cation's usual distance to its three nearest anions, and their means are over the cations. The mean bond length averages each kind of bond's median. The formation energy is from the elements' crystals and molecules, whose runs had their own cutoff and k-meshes, with no correction. The electrons' responses are plain r²SCAN's. The spectrum is of independent electrons on a finer mesh, with the empty bands raised by HSE06's shift. Tauc's line is fitted where α is 30,000 to 200,000 per cm, and no gap is given where it ends well below the cells' lowest transitions. The index is at 633 nm, from ε∞ in a finite field, with that spectrum's dispersion.", "check_against_measurements": {"summary": "Against measurements on dense films and bulk glasses of oxides and oxynitrides, this method's mean error, and its root-mean-square error in a change, were: density 1% low and 5% (45 cases); Young's modulus 18% low and 21% (29 cases); index 1% high and 3% (34 cases); dielectric constant κ 3% low and 37% (76 cases); Tauc gap 13% low and 23% (31 cases, and 1 with no value). Over amorphous materials of all sorts, they were 1% high and 2% for 50 bond lengths, and 1% high and 13% for 53 coordination numbers. No formation energy or thermal conductivity was compared.", "properties": {"density": {"bar": "met", "least_change_taken_as_resolved": "12%"}, "Young's modulus": {"bar": "missed, with an error in a change of 21% (23% among films), against a bar of 11% and 64% for predicting no change", "least_change_taken_as_resolved": "26%"}, "refractive index": {"bar": "missed, with an error in a change of 4.1% among films, against a bar of 3.5% and 19% for predicting no change", "least_change_taken_as_resolved": "7%"}, "dielectric constant κ": {"bar": "missed, with an error in a change of 37% (45% among films), against a bar of 15% and 90% for predicting no change", "least_change_taken_as_resolved": "57%"}, "Tauc gap": {"bar": "missed, with an error in a change of 23%, against a bar of 9% and 39% for predicting no change", "least_change_taken_as_resolved": "26%"}, "mean bond length": {"bar": "missed, with an error in a change of 2.7% among films, against a bar of 2% and 22% for predicting no change", "least_change_taken_as_resolved": "4%"}, "mean coordination number": {"bar": "missed, with an error in a change of 13% (15% among films), against a bar of 10% and 69% for predicting no change", "least_change_taken_as_resolved": "17%"}}}, "atoms_in_the_cell": {"Hf": 18, "O": 66, "Ti": 15}, "density_g_per_cm3": 6.993, "youngs_modulus_gpa": 139.87, "mean_coordination": 6.0, "mean_bond_length_angstrom": 2.033, "formation_energy_ev_per_atom": -3.53, "static_dielectric_constant": 19.716, "refractive_index": 2.208, "tauc_gap_ev": 4.242, "bulk_modulus_gpa": 123.339, "shear_modulus_gpa": 53.345, "electronic_dielectric_constant": 4.667, "hse06_gap_between_levels_at_gamma_ev": 4.167, "failures": [], "structure_from_the_learned_potential": {"cubic_cell_side_angstrom": 10.595, "positions_angstrom": {"Hf": [[8.584, 6.602, 10.374], [0.705, 9.187, 0.23], [9.869, 3.279, 9.778], [5.593, 7.115, 9.057], [8.895, 8.984, 8.021], [2.079, 3.095, 5.084], [7.109, 7.02, 5.421], [2.417, 1.179, 1.983], [3.888, 9.901, 9.908], [4.987, 1.191, 4.317], [5.923, 10.107, 7.102], [7.035, 0.723, 10.269], [1.137, 0.266, 7.816], [3.527, 6.083, 4.299], [0.01, 5.738, 7.506], [2.967, 9.28, 4.625], [6.375, 6.341, 2.521], [9.382, 0.744, 1.886]], "O": [[8.211, 4.613, 10.165], [4.305, 7.922, 10.379], [6.523, 2.668, 4.165], [8.545, 1.763, 6.933], [5.173, 8.025, 2.14], [3.418, 4.727, 5.839], [9.409, 4.093, 7.958], [10.321, 9.209, 2.098], [10.478, 7.33, 0.513], [6.253, 0.016, 3.228], [3.641, 1.211, 0.335], [1.3, 2.258, 3.387], [0.68, 0.629, 1.012], [2.044, 3.2, 1.209], [1.154, 10.013, 4.234], [6.161, 1.219, 6.114], [1.253, 7.164, 6.995], [7.054, 8.048, 3.682], [5.236, 0.656, 8.825], [10.099, 9.789, 6.578], [8.079, 10.002, 1.066], [3.693, 3.632, 8.296], [8.901, 3.391, 5.11], [9.765, 7.89, 4.239], [3.584, 2.0, 5.459], [10.542, 4.395, 0.698], [2.332, 4.563, 3.433], [6.206, 3.905, 6.661], [7.454, 7.881, 9.249], [3.545, 6.311, 8.367], [2.082, 9.04, 9.058], [5.513, 6.095, 4.442], [3.46, 7.56, 5.707], [5.749, 5.085, 8.908], [2.315, 9.667, 6.572], [2.578, 6.124, 0.474], [5.808, 6.564, 6.978], [9.653, 7.103, 8.637], [0.918, 1.711, 6.15], [7.365, 1.765, 1.762], [2.806, 0.97, 8.66], [9.111, 0.345, 3.832], [4.764, 9.936, 5.414], [3.526, 0.09, 3.257], [4.657, 8.839, 8.119], [7.561, 10.392, 8.544], [0.203, 2.022, 8.471], [6.404, 6.322, 0.325], [9.53, 2.878, 2.519], [1.15, 4.81, 8.941], [5.656, 10.057, 0.517], [8.923, 1.697, 10.476], [4.199, 3.993, 0.091], [7.852, 5.454, 3.885], [4.3, 5.743, 2.307], [6.548, 4.318, 1.833], [10.503, 5.533, 3.154], [2.6, 9.282, 1.0], [2.681, 7.68, 3.232], [8.314, 7.04, 1.765], [6.146, 2.568, 9.962], [7.392, 8.763, 6.509], [8.947, 6.184, 6.133], [10.315, 9.917, 9.194], [0.475, 4.405, 5.883], [4.133, 2.532, 2.735]], "Ti": [[10.092, 9.69, 4.68], [10.046, 2.708, 6.783], [2.826, 5.088, 9.567], [2.72, 8.04, 7.422], [9.964, 7.422, 2.471], [4.165, 2.177, 9.383], [4.781, 4.874, 7.156], [6.57, 9.361, 2.157], [9.439, 5.112, 4.697], [3.493, 7.495, 1.425], [3.578, 3.995, 1.895], [0.549, 3.892, 2.291], [7.266, 2.663, 5.929], [6.337, 4.338, 10.46], [7.63, 3.139, 2.77]]}}, "structure_relaxed_by_dft": {"cubic_cell_side_angstrom": 10.58, "positions_angstrom": {"Hf": [[8.562, 6.603, 10.371], [0.711, 9.19, 0.222], [9.865, 3.268, 9.76], [5.577, 7.106, 9.052], [8.874, 8.96, 8.01], [2.086, 3.096, 5.081], [7.1, 7.011, 5.411], [2.418, 1.161, 1.976], [3.883, 9.9, 9.891], [4.982, 1.185, 4.319], [5.92, 10.092, 7.092], [7.019, 0.721, 10.249], [1.127, 0.259, 7.806], [3.508, 6.079, 4.284], [10.574, 5.718, 7.498], [2.953, 9.27, 4.623], [6.364, 6.331, 2.522], [9.374, 0.728, 1.88]], "O": [[8.216, 4.609, 10.157], [4.283, 7.91, 10.367], [6.533, 2.652, 4.152], [8.554, 1.713, 6.877], [5.162, 8.0, 2.134], [3.417, 4.719, 5.823], [9.379, 4.064, 7.943], [10.275, 9.229, 2.072], [10.457, 7.339, 0.512], [6.269, 0.024, 3.245], [3.654, 1.23, 0.341], [1.306, 2.244, 3.383], [0.682, 0.642, 0.991], [2.059, 3.178, 1.207], [1.137, 9.998, 4.215], [6.15, 1.221, 6.114], [1.238, 7.155, 7.029], [7.033, 8.048, 3.674], [5.235, 0.654, 8.81], [10.097, 9.772, 6.576], [8.047, 9.985, 1.063], [3.697, 3.63, 8.279], [8.899, 3.403, 5.112], [9.735, 7.894, 4.225], [3.584, 1.99, 5.466], [10.543, 4.389, 0.702], [2.328, 4.552, 3.418], [6.207, 3.902, 6.619], [7.431, 7.893, 9.256], [3.543, 6.302, 8.373], [2.074, 9.036, 9.049], [5.49, 6.108, 4.431], [3.426, 7.537, 5.701], [5.749, 5.077, 8.886], [2.309, 9.653, 6.566], [2.569, 6.113, 0.463], [5.801, 6.558, 6.969], [9.612, 7.065, 8.632], [0.934, 1.71, 6.148], [7.328, 1.749, 1.731], [2.802, 0.955, 8.666], [9.081, 0.372, 3.835], [4.749, 9.914, 5.417], [3.53, 0.086, 3.256], [4.654, 8.826, 8.114], [7.554, 10.374, 8.526], [0.2, 2.005, 8.456], [6.395, 6.307, 0.324], [9.514, 2.857, 2.499], [1.13, 4.77, 8.933], [5.63, 10.051, 0.52], [8.906, 1.691, 10.457], [4.2, 3.998, 0.089], [7.831, 5.476, 3.905], [4.284, 5.736, 2.29], [6.537, 4.307, 1.83], [10.479, 5.526, 3.149], [2.602, 9.307, 1.004], [2.664, 7.676, 3.222], [8.307, 7.008, 1.783], [6.14, 2.568, 9.93], [7.392, 8.748, 6.493], [8.944, 6.187, 6.131], [10.287, 9.885, 9.182], [0.487, 4.401, 5.877], [4.153, 2.524, 2.743]], "Ti": [[10.059, 9.697, 4.683], [10.038, 2.696, 6.758], [2.814, 5.066, 9.549], [2.716, 8.029, 7.425], [9.959, 7.429, 2.465], [4.163, 2.173, 9.363], [4.792, 4.867, 7.13], [6.552, 9.354, 2.158], [9.428, 5.123, 4.688], [3.483, 7.482, 1.417], [3.595, 3.972, 1.892], [0.565, 3.878, 2.291], [7.273, 2.643, 5.906], [6.342, 4.332, 10.435], [7.621, 3.109, 2.739]]}}, "run_times": ["melt and quench on the learned potential PET-MAD-S 1.6, 4 runs (99 atoms): 3,570 to 4,562 s each on 4 vCPUs (Intel Xeon).", "r²SCAN+rVV10 relaxation in VASP, 6 runs (99 to 102 atoms): 502 to 2,725 s each on 16 vCPUs (AMD EPYC, Intel Xeon).", "r²SCAN response to a field in VASP, 4 runs (99 to 102 atoms): 987 to 1,456 s each on 16 vCPUs (AMD EPYC, Intel Xeon).", "r²SCAN+rVV10 force constants in VASP, 4 runs (99 to 102 atoms): 640 to 783 s each on 16 vCPUs (AMD EPYC, Intel Xeon).", "r²SCAN+rVV10 elastic constants in VASP, 6 runs (99 to 102 atoms): 1,094 to 4,251 s each on 16 vCPUs (AMD EPYC, Intel Xeon).", "HSE06 levels in VASP, 4 runs (99 to 102 atoms): 226 to 392 s each on 16 vCPUs (AMD EPYC, Intel Xeon).", "r²SCAN optical spectrum in VASP, 4 runs (99 to 102 atoms): 755 to 1,059 s each on 16 vCPUs (AMD EPYC, Intel Xeon).", "melt and quench on the learned potential PET-MAD-S 1.6 (with VASP's single points, to correct its pressure), 2 runs (102 atoms): 7,963 to 8,216 s each on 4 vCPUs (AMD EPYC)."]}